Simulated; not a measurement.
{"formula": "AuSn", "space_group": "P6_3/mmc", "property": "shifts of the vibrations at Γ with pressure", "method": {"name": "harmonic modes at Γ, from force constants by perturbation theory in r²SCAN, in cells with 2% less and more volume, with the shape and atoms relaxed", "program": "The DFT code, with our own scripts for the modes and their slopes", "known_error": "In our only test on a metal, Sb, the slope was nearly twice the measured one, while in 14 insulators without moments, half of 62 measured slopes, all under 10 cm⁻¹ per GPa, were met within 0.4."}, "notes": ["A Grüneisen parameter is −d ln ν/d ln V, and a slope is that times the frequency over the bulk modulus, both at zero pressure and 0 K.", "In our tests, two codes' Grüneisen parameters differed by up to 0.15 for lines above 170 cm⁻¹, and mostly by up to 0.4 for those from 90 to 150, and none under 90 was compared. For a line near 90 cm⁻¹ that pressure softens fast, they were −5.9 and −4.4.", "The k-points can move a metal's low modes far: in our tests a denser mesh raised one by half in one metal, and made a large imaginary one real in another.", "The values leave out spin–orbit coupling."], "caution": "Some of these results are doubtful; see the notes after them.", "values": {"highest_mode_slope_cm-1_per_GPa": 3.9, "highest_mode_gruneisen_parameter": 2.2, "least_gruneisen_parameter_of_modes_from_50_cm-1": 1.9, "modes": [{"frequency_cm-1": 50, "symmetry": "E2u", "allowed_in": "neither Raman nor infrared", "gruneisen_parameter": 3.4, "slope_cm-1_per_GPa": 2.0, "kinetic_energy_and_motion": "Au 100%"}, {"frequency_cm-1": 87, "symmetry": "A2u", "allowed_in": "infrared", "gruneisen_parameter": 2.9, "slope_cm-1_per_GPa": 3.0, "kinetic_energy_and_motion": "Sn 62%, Au 38%"}, {"frequency_cm-1": 97, "symmetry": "B1g", "allowed_in": "neither Raman nor infrared", "gruneisen_parameter": 1.9, "slope_cm-1_per_GPa": 2.2, "kinetic_energy_and_motion": "Sn 100%"}, {"frequency_cm-1": 105, "symmetry": "E2g", "allowed_in": "Raman", "gruneisen_parameter": 2.8, "slope_cm-1_per_GPa": 3.5, "kinetic_energy_and_motion": "Sn 100%"}, {"frequency_cm-1": 129, "symmetry": "E1u", "allowed_in": "infrared", "gruneisen_parameter": 2.6, "slope_cm-1_per_GPa": 3.9, "kinetic_energy_and_motion": "Sn 62%, Au 38%"}, {"frequency_cm-1": 155, "symmetry": "B2u", "allowed_in": "neither Raman nor infrared", "gruneisen_parameter": 2.2, "slope_cm-1_per_GPa": 3.9, "kinetic_energy_and_motion": "Au 100%"}], "bulk_modulus_GPa": 85, "percent_change_of_axes_for_1_percent_of_volume": {"a": 0.37, "c": 0.26}}, "structure": {"cell": {"a": 4.355, "c": 5.602}, "sites": [["Au", "2a", 0, 0, 0], ["Sn", "2c", "1/3", "2/3", 0.25]], "relaxed_in": "r²SCAN", "starting_structure": "a measured one from the Crystallography Open Database"}, "ground_state": {"method": "r²SCAN", "program": "dft", "energy_above_hull_meV_per_atom": 0, "magnetic_order": "none"}, "notes_on_the_results": {"notes": ["If it's really a metal, free electrons largely hide the infrared lines.", "A separate calculation of its harmonic spectrum, by frozen waves, found no imaginary mode at its own wavevectors."]}, "run_times": {"this_property": ["r²SCAN relaxation in a fixed cell, 7 runs (4 atoms, 2,700 k-points, 1 step): 4 to 13 s each on 16 vCPUs, summing to 61 s.", "r²SCAN DFPT Γ-point phonons with their ground state, 3 runs (4 atoms, 2,700 k-points): 97 s to 4.4 min each on 16 vCPUs (AMD EPYC), summing to 7.8 min.", "Together these used 2.3 vCPU-hours."]}}